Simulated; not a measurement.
{"formula": "Ag2InAsTe4", "space_group": "I-4", "property": "effective masses", "method": {"name": "r²SCAN+rVV10 without spin–orbit coupling or phonons, as the bare bands' conductivity masses, averaged over each edge's carriers at 300 K", "program": "The DFT code and BoltzTraP2 26.3.1", "known_error": "In our tests against HSE06 with spin–orbit coupling, r²SCAN's mean masses were 8% off for the electrons of 12 semiconductors and 13% off for the holes of nine, which were mostly too light."}, "notes": ["A carrier's mass is the harmonic mean over directions.", "The distance to the next band is the least at one k-point, among the states within 0.1 eV of the edge.", "Spin–orbit coupling on its heavy atoms can change the masses markedly.", "Coordinates of k are in the reciprocal axes of the conventional cell.", "The remaining notes are on the crystal's structure and ground state.", "r²SCAN+rVV10 puts Cu's and Ag's filled d levels too high, so such a compound's gap is typically 0.6 to 1.1 eV too narrow, and can close."], "values": {"electron_mass_mₑ": 0.37, "electron_masses_by_direction_mₑ": {"in the ab plane": 0.42, "along c": 0.3}, "electron_density_of_states_mass_mₑ": 0.6, "effective_density_of_conduction_states_at_300_K_per_cm3": 1.2e+19, "conduction_bottom_at": "zone-boundary point k = (0.5, 0.5, 0)", "distance_to_the_next_conduction_band_eV": 0.33, "hole_mass_mₑ": 0.79, "hole_masses_by_direction_mₑ": {"in the ab plane": 0.67, "along c": 1.3}, "hole_density_of_states_mass_mₑ": 2.4, "effective_density_of_valence_states_at_300_K_per_cm3": 9.4e+19, "valence_top_at": "near k = (0.31, 0.05, 0)", "distance_to_the_next_valence_band_eV": 0.53}, "structure": {"cell": {"a": 6.487, "c": 12.683}, "sites": [["Ag", "2a", 0, 0, 0], ["Ag", "2c", 0, 0.5, 0.25], ["In", "2b", 0, 0, 0.5], ["As", "2d", 0, 0.5, 0.75], ["Te", "8g", 0.2457, 0.2498, 0.1255]], "relaxed_in": "r²SCAN+rVV10", "starting_structure": "a calculated one from the Alexandria database"}, "ground_state": {"method": "r²SCAN+rVV10", "program": "dft", "energy_above_hull_meV_per_atom": 110, "magnetic_order": "none"}, "run_times": {"this_property": ["r²SCAN+rVV10 single point with band energies, 2 runs (8 atoms, 5×5×5 k-mesh): 9 s (bands at 1 k-point) and 39 s (bands at 34 k-points) on 4 vCPUs.", "r²SCAN+rVV10 single point with band energies, 5 runs (8 atoms, 5×5×5 k-mesh): from 14 s (bands at 237 k-points) to 27 s (bands at 320 k-points) on 16 vCPUs (AMD EPYC), summing to 1.7 min.", "BoltzTraP2, band interpolation and Boltzmann transport (8 atoms, 6 bands, 737 irreducible k-points): 25 s on 4 vCPUs (AMD EPYC).", "Together these used 32 vCPU-minutes."]}}